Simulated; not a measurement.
{"formula": "HfCoSi", "space_group": "Pnma", "property": "surface energy and work function", "of": {"face": "(1 0 1)", "termination": "Hf2Si, with Co at 0.45 Å beneath it as cut"}, "method": {"name": "r²SCAN on a slab", "program": "dft", "known_error": "In our r²SCAN tests on four faces of Fe and Ni, work functions were 0.25 to 1.0 eV too low, and Fe's mean surface energy matched measurement; other magnets' are untested."}, "notes": ["The slab was started in the crystal's magnetic order, and no other was tried at the face.", "The surface stress is rough: in our test on one face of a metal, it went from 0.8 to 1.9 N/m with the mesh and the thickness.", "The moments are sizes, for each element's outermost atoms, however deep those lie. Each is within a sphere whose radius is about 0.4 of its atom's shortest bond, so a change in that bond at the face changes the value by that alone.", "The cut breaks 16.4 Hf–Co (2.89 to 3.06 Å), 16.4 Hf–Hf (3.27 to 3.34 Å), 16.4 Hf–Si (2.73 to 2.76 Å) and 5.5 Co–Si (2.45 Å) bonds per nm², for the two new faces together.", "The slab is bare and stoichiometric. A learned potential (PET-OMat) chose its cut and starting positions, from which r²SCAN relaxed it. A reconstruction may have been missed, and no other thickness was tried.", "The values leave out spin–orbit coupling.", "The remaining notes are on the crystal's structure and ground state.", "r²SCAN can give a metal moments that are too large, or that the real one lacks, and can choose the wrong order."], "caution": "Some of these results are doubtful; see the notes after them.", "structure": {"cell": {"a": 6.351, "b": 3.86, "c": 7.017}, "sites": [["Hf", "4c", 0.0041, 0.25, 0.1941], ["Co", "4c", 0.1508, 0.25, 0.5649], ["Si", "4c", 0.2834, 0.25, 0.8924]], "relaxed_in": "r²SCAN", "starting_structure": "a calculated one from the Materials Project", "slab": {"atoms": 36, "thickness_A": 14.1, "surface_cell": {"a": 3.86, "b": 9.46, "gamma": 90.0}}}, "values": {"surface_energy_J_per_m2": 2.18, "work_function_eV": 3.62, "tensile_surface_stress_averaged_over_directions_N_per_m": 0.9, "outer_atoms_move_out_from_slab_middle_A": {"Hf": -0.12, "Si": -0.07}, "moment_within_spheres_of_topmost_atoms_μB": {"Co": 0.28}, "their_moment_within_spheres_in_the_crystal_μB": {"Co": 0.8}}, "ground_state": {"method": "r²SCAN", "program": "dft", "energy_above_hull_meV_per_atom": 0, "magnetic_order": "ferromagnetic"}, "notes_on_the_results": {"notes": ["Those differ slightly, which adds to the error of any difference between the runs, and can by itself fail a check."]}, "run_times": {"this_property": ["The learned potential PET-OMat, first guess at the structure, which DFT may not use (12 atoms): 7 s on 4 vCPUs (Intel Xeon).", "The learned potential PET-OMat, screening and relaxations of candidate slabs, 3 runs (at most 96 atoms): from 38 s (1 face) to 2.8 min (14 faces) on 16 vCPUs (AMD EPYC), summing to 4.3 min.", "r²SCAN relaxation in a fixed cell, 4 runs (spin-polarised, cell with vacuum): from 1.8 min (24 atoms, 60 k-points, 6 steps) to 6.1 min (48 atoms, 30 k-points, 7 steps) on 16 vCPUs (AMD EPYC), summing to 13 min.", "r²SCAN single point, 9 runs (spin-polarised): from 53 s (12 atoms, 1,260 k-points) to 5.0 min (48 atoms, 56 k-points, cell with vacuum) on 16 vCPUs (AMD EPYC), summing to 19 min.", "r²SCAN relaxation in a fixed cell (24 atoms, 60 k-points, spin-polarised, cell with vacuum, 10 steps): 20 min on 32 vCPUs (AMD EPYC).", "Together these used 20 vCPU-hours.", "These runs were for 5 cuts of its faces together."]}}